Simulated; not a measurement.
{"formula": "AgReBr6", "space_group": "R-3", "property": "electric field gradients and quadrupole couplings", "method": {"name": "r²SCAN+rVV10", "program": "dft", "known_error": "In our tests on 74 crystals, none a known magnet or with a U, 83 quadrupole couplings lay typically 10% from the measured ones, but small ones can be far off, and in four salts with nearly degenerate d orbitals Fe's Mössbauer splittings were mostly 1.6 to 3 times too large."}, "notes": ["The gradients are for atoms at rest. Vzz is the tensor's principal value of largest size. A coupling is the size of eQVzz/h, for the isotope's tabulated quadrupole moment Q (Stone, IAEA, INDC(NDS)-0833, 2021). The gradients are calculated with harder PAW data than usual, which can change the gradients at elements other than Re by about a tenth.", "Spin–orbit coupling is left out, which can move the gradients at and beside Re. In our tests it moved some heavy elements' by next to nothing, and Bi's in Bi₂Se₃ by over half.", "The gradients are those of the magnetic state, whose order, uneven filling of the orbitals or slight distortion can give a site a gradient or an asymmetry that the structure's symmetry forbids. Where it makes a site's atoms differ, the largest is given. An NQR line leaves out the hyperfine field of that order, which would split it.", "The remaining notes are on the crystal's structure and ground state.", "Without a U, r²SCAN+rVV10 can turn an insulating oxide or halide with moments into a metal.", "The magnetic orders were compared without spin–orbit coupling, which is strong on Re, and can change which is lowest.", "r²SCAN+rVV10 can give a metal moments that are too large, or that the real one lacks, and can choose the wrong order."], "caution": "Some of these results are doubtful; see the notes after them.", "values": {"sites": {"Ag": {"Vzz_1e21_V_per_m2": -1.14, "asymmetry": 0.0}, "Re": {"Vzz_1e21_V_per_m2": -0.8, "asymmetry": 0.0, "Vzz_axis": "along c", "isotope": "187Re", "quadrupole_coupling_size_MHz": 37.6, "highest_NQR_line_MHz": 11.3}, "Br": {"Vzz_1e21_V_per_m2": 30.7, "asymmetry": 0.35, "isotope": "79Br", "quadrupole_coupling_size_MHz": 229, "highest_NQR_line_MHz": 117}}}, "structure": {"cell": {"a": 6.446, "c": 17.81}, "sites": [["Ag", "3a", 0, 0, 0], ["Re", "3b", 0, 0, 0.5], ["Br", "18f", 0.005, 0.3633, 0.0873]], "relaxed_in": "r²SCAN+rVV10", "starting_structure": "a calculated one from the Open Quantum Materials Database"}, "ground_state": {"method": "r²SCAN+rVV10", "program": "dft", "energy_above_hull_meV_per_atom": 8, "magnetic_order": "ferromagnetic"}, "notes_on_the_results": {"notes": ["By Löwdin's projections, Re's d orbitals hold 5.44 electrons, and dxy + dx²−y² − (dxz + dyz)/2 − dz² is −0.01, with z along the axis of Vzz. These counts move charge from anions to cations, so they compare only between sites with like neighbours, and to about 0.03 electron. A positive imbalance makes Vzz more positive, but uneven p orbitals, which aren't counted, often outweigh it.", "At Ag and Br, a coarser mesh of k-points may change the gradient by up to a quarter, or by 0.04 × 10²¹ V/m² where it is small.", "The remaining notes are on the crystal's structure and ground state.", "The Re ions lie on a symmetry axis and, by a rough count from the net moment, may have their d level partly filled. Uniform strains that split it led to no clearly lower state, but no run started from a Jahn–Teller distortion that alternates from ion to ion. So r²SCAN+rVV10 could have missed a gap that needs such a distortion, or an order of the orbitals or charges."]}, "run_times": {"this_property": ["r²SCAN+rVV10 single point with electric field gradients, 2 runs (8 atoms, spin-polarised, 800 eV cutoff): 4.0 min (10×10×10 k-mesh) and 6.0 min (2,000 k-points) on 16 vCPUs (Intel Xeon).", "r²SCAN+rVV10 single point (8 atoms, 8×8×8 k-mesh, spin-polarised): 50 s on 16 vCPUs (Intel Xeon).", "Together these used 2.9 vCPU-hours."]}}